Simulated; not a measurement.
{"material": "amorphous Ca₆₀Al₂₀Ga₂₀", "nominal_atomic_percent": {"Al": 20.0, "Ca": 60.0, "Ga": 20.0}, "how_its_cells_were_made": "The learned potential PET-MAD-S 1.6 cooled 6 melts of about 100 atoms (starting temperature 1400 to 1600 K) at 16 to 17 K/ps, with its pressure corrected to DFT's, to 45% of their starting temperature, and then to 300 K in a few ps. VASP, in r²SCAN at one k-point, without spin, then relaxed each glass's atoms and volume at 0 K. So fast a quench leaves more disorder than a real glass has, and the composition may really crystallise or unmix.", "cell": "Number 1 of 6. One cell's values scatter about the glass's.", "atoms_in_the_cell": {"Al": 20, "Ca": 60, "Ga": 20}, "structure": {"method": "A learned potential's quench, relaxed in r²SCAN by VASP.", "cubic_cell_side_angstrom": 14.42, "positions_angstrom": {"Al": [[8.92, 9.72, 13.8], [4.22, 5.06, 5.84], [2.14, 1.4, 12.4], [8.96, 10.72, 7.59], [13.71, 9.69, 0.16], [4.7, 1.65, 12.78], [10.17, 12.51, 5.76], [0.72, 10.23, 8.42], [14.1, 0.82, 4.32], [8.04, 8.07, 7.55], [14.09, 12.38, 9.7], [3.04, 4.0, 11.98], [12.26, 8.46, 4.51], [3.93, 1.26, 2.98], [2.22, 7.07, 6.09], [13.2, 12.94, 5.38], [11.56, 10.88, 13.44], [5.37, 13.84, 8.82], [5.57, 13.77, 3.54], [14.18, 8.24, 2.43]], "Ca": [[1.99, 4.64, 7.97], [4.6, 1.48, 6.17], [8.45, 12.34, 2.95], [12.92, 4.13, 9.37], [5.21, 13.03, 11.85], [2.39, 13.79, 9.77], [6.13, 4.39, 13.2], [6.07, 11.38, 0.49], [5.86, 3.75, 3.31], [7.05, 4.54, 7.22], [11.48, 7.47, 12.99], [9.73, 2.51, 8.77], [8.43, 1.44, 5.24], [11.73, 13.95, 8.22], [7.54, 1.58, 11.37], [2.86, 9.94, 10.74], [9.89, 9.78, 10.52], [3.07, 6.67, 13.96], [4.52, 6.24, 10.2], [0.76, 9.81, 5.09], [10.88, 9.26, 1.75], [3.27, 13.81, 0.48], [10.59, 3.55, 12.51], [6.99, 12.9, 6.32], [14.02, 12.49, 2.1], [12.15, 5.87, 1.57], [13.4, 9.66, 11.0], [11.9, 0.3, 14.09], [13.39, 2.71, 2.02], [1.88, 3.26, 4.29], [13.63, 0.86, 11.17], [4.49, 2.39, 9.68], [2.34, 9.92, 1.45], [13.96, 7.45, 7.77], [8.31, 6.65, 0.76], [12.11, 2.88, 5.67], [6.5, 0.9, 0.89], [0.5, 1.16, 7.44], [11.23, 14.34, 3.42], [9.25, 9.37, 4.82], [13.99, 5.97, 4.65], [3.04, 6.77, 3.21], [6.02, 8.53, 12.95], [5.14, 10.57, 3.86], [6.37, 10.31, 9.36], [10.69, 6.58, 7.38], [2.98, 3.23, 0.74], [2.33, 13.39, 4.55], [12.19, 10.49, 7.24], [8.63, 6.28, 10.48], [9.51, 2.99, 1.62], [0.57, 12.25, 12.86], [9.78, 5.55, 4.25], [0.79, 6.63, 11.12], [9.17, 13.0, 13.33], [14.41, 3.95, 13.28], [6.51, 7.21, 4.12], [3.61, 11.26, 7.23], [8.54, 13.1, 9.64], [4.96, 7.78, 7.12]], "Ga": [[14.41, 7.1, 14.24], [6.68, 9.96, 6.33], [11.88, 7.02, 10.1], [1.3, 9.09, 13.02], [2.38, 8.06, 8.56], [3.47, 11.01, 13.39], [5.39, 5.92, 1.29], [7.47, 10.98, 12.04], [11.75, 12.53, 11.21], [1.31, 2.83, 10.28], [0.73, 5.34, 1.76], [0.65, 12.45, 7.12], [5.21, 8.45, 1.55], [7.7, 9.38, 2.02], [10.52, 0.56, 11.2], [11.06, 12.28, 1.26], [1.36, 0.78, 2.3], [11.73, 11.18, 3.99], [7.07, 1.25, 8.06], [0.44, 0.88, 14.28]]}}, "density": {"method": "The volume that VASP's r²SCAN gave after the learned potential's quench.", "known_error": "Against 31 measured amorphous metals it was 3% high on average, and its root-mean-square error in a change was 9%.", "g_per_cm3": 2.4}, "resistivity": {"method": "Calculated by the Kubo–Greenwood formula, in r²SCAN without spin, by our plane-wave PAW DFT code, at 500 eV on a shifted 3×3×3 mesh. The formula's delta function is broadened to a half-width of 0.1 eV at 1/e of its height. The conductivity is averaged over the axes. The structure is VASP's relaxed one, with no thermal motion, so the temperature enters only by the Fermi function. Spin–orbit coupling, localisation beyond the cell, and a real sample's impurities, voids and surfaces are left out.", "known_error": "It narrowly missed our bar on 93 measured amorphous metals with under 40% of Mn, Fe and Co. It was about 10% low on average, and the root-mean-square error of the logarithm was 26% (32% among films), against 53% for one constant. By a split made afterwards, the 71 that are based on transition metals give 21% against 28%, with 83% of clearly different pairs in the right order, where our bar is 85%. All ten that measure over 300 µΩ cm came out at 0.4 to 0.7 of that. Only one of the 93 held nitrogen, and none was a boride or phosphide of an early transition metal.", "cautions": ["Some of these results are doubtful; see the notes after them."], "at_300_k_microohm_cm": 273.0, "at_other_broadenings_microohm_cm": {"0.05 eV": 281.0, "0.2 eV": 252.0, "0.4 eV": 230.0}, "notes_on_the_results": {"cautions": ["In this cell, the program found no broadening at which the conductivity is level at 300 K.", "The ten checked alloys that were calculated at over 200 µΩ cm came out at 0.5 to 1.4 of their measured values, and mostly too low."]}}, "density_of_states": {"method": "Our sums over the same levels, in r²SCAN without spin, by our plane-wave PAW DFT code, each broadened by exp(−x²/s²) with s = 0.15 eV, and counting both spins.", "known_error": "It wasn't checked against measurements. A measured Sommerfeld coefficient is larger than the bare one, by the electrons' coupling to vibrations and spins.", "at_the_fermi_level_per_ev_and_atom": 0.59}, "run_times": ["r²SCAN ground state and Kubo–Greenwood sums in our DFT code (100 atoms): 489 s on 16 vCPUs (AMD EPYC)."]}